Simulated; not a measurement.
{"formula": "BaMo3O10", "space_group": "P2_1/c", "property": "surface energy and band edges", "of": {"face": "(1 0 -1)", "termination": "2 O, with O at 1.46 Å, Mo at 1.62 Å, MoO at 1.75 Å, O at 1.92 Å, half a plane of O at 2.14 Å, Ba at 2.87 Å, O at 3.02 Å, Mo at 3.37 Å, 2 O at 3.47 Å, O at 3.71 Å, 2 O at 3.83 Å, O at 3.95 Å and Mo at 4.29 Å beneath it as cut", "pattern": "2 of 2 that end so"}, "method": {"name": "r²SCAN on a slab, with HSE06 for the band edges that are marked so", "program": "dft", "known_error": "In our tests on ten faces, ionisation energies were on average 0.4 eV off in HSE06 and 0.8 in r²SCAN, and up to 1.1 and 1.7 too low (MgO), and seven faces' affinities 0.3 and 0.4 eV off on average, and up to 0.9 and 1.2; the surface energy is untested."}, "notes": ["The band edges are the crystal's own, and leave out the face's states in the gap.", "The cut isn't flat, but goes round some atoms.", "The cut breaks 12.5 Ba–O (2.73 to 2.98 Å) and 1.8 Mo–O (2.44 Å) bonds per nm², for the two new faces together.", "The slab is bare and stoichiometric. A learned potential (PET-OMat) chose its cut and starting positions, from which r²SCAN relaxed it, with its middle held. A reconstruction may have been missed.", "The remaining notes are on the crystal's structure and ground state.", "The gap in r²SCAN is typically 20 to 30% too narrow, by our tests."], "structure": {"cell": {"a": 7.063, "b": 7.571, "c": 15.136, "beta": 106.34}, "sites": [["Ba", "4e", 0.1779, 0.1276, 0.3165], ["Mo", "4e", 0.2817, 0.1371, 0.6002], ["Mo", "4e", 0.3296, 0.6474, 0.6348], ["Mo", "4e", 0.3479, 0.6276, 0.4148], ["O", "4e", 0.1068, 0.1468, 0.6607], ["O", "4e", 0.111, 0.6113, 0.6617], ["O", "4e", 0.1464, 0.1297, 0.4877], ["O", "4e", 0.189, 0.6153, 0.3066], ["O", "4e", 0.1961, 0.636, 0.4909], ["O", "4e", 0.3439, 0.6127, 0.1195], ["O", "4e", 0.3663, 0.1205, 0.1149], ["O", "4e", 0.4318, 0.1128, 0.929], ["O", "4e", 0.4332, 0.6394, 0.9157], ["O", "4e", 0.4953, 0.135, 0.7577]], "relaxed_in": "r²SCAN", "starting_structure": "a calculated one from the Materials Project", "slab": {"atoms": 168, "thickness_A": 20.8, "surface_cell": {"a": 7.57, "b": 14.79, "gamma": 90.0}}}, "values": {"surface_energy_J_per_m2": 0.35, "ionisation_energy_eV": 8.72, "electron_affinity_eV": 5.97, "ionisation_energy_hse06_eV": 9.51, "electron_affinity_hse06_eV": 5.74, "gap_at_face_eV": 2.34, "filled_surface_states_above_valence_top_eV": 0.42, "tensile_surface_stress_averaged_over_directions_N_per_m": 0.3, "outer_atoms_move_out_from_slab_middle_A": {"O": {"least": -0.32, "greatest": -0.08}}}, "ground_state": {"method": "r²SCAN", "program": "dft", "energy_above_hull_meV_per_atom": 6, "magnetic_order": "none"}, "notes_on_the_results": {"notes": ["Another cut of this face gives 0.35 J/m².", "The remaining notes are on the crystal's structure and ground state.", "The crystal's relaxation began in space group P2_1 with 56 atoms in the primitive cell, and ended within 0.03 Å of the higher symmetry of space group P2_1/c."]}, "run_times": {"this_property": ["The learned potential PET-OMat, first guess at the structure, which DFT may not use (56 atoms): 24 s on 4 vCPUs (AMD EPYC).", "The learned potential PET-OMat, screening and relaxations of candidate slabs, 4 runs: from 6.0 min (at most 128 atoms, 1 face) to 15 min (at most 200 atoms, 4 faces) on 16 vCPUs, summing to 41 min.", "r²SCAN relaxation in a fixed cell, 9 runs (cell with vacuum): from 45 s (56 atoms, 9 k-points, 9 steps) to 5.2 min (168 atoms, 6 k-points, 8 steps) on 16 vCPUs (AMD EPYC), summing to 26 min.", "r²SCAN single point, 15 runs: from 18 s (56 atoms, 18 k-points) to 2.5 min (168 atoms, 6 k-points, cell with vacuum) on 16 vCPUs (AMD EPYC), summing to 14 min.", "r²SCAN single point (56 atoms, 4 k-points, cell with vacuum): 37 s on 4 vCPUs (AMD EPYC).", "r²SCAN single point with band energies, 6 runs: from 15 s (56 atoms, 12 k-points, bands at 1 k-point) to 6.4 min (168 atoms, 6 k-points, bands at 14 k-points, cell with vacuum) on 16 vCPUs (AMD EPYC), summing to 19 min.", "HSE06 single point with band energies (56 atoms, 18 k-points, bands at 2 k-points): 83 s on 32 vCPUs (AMD EPYC).", "HSE06 single point, 3 runs (112 atoms, 2 k-points, cell with vacuum): 19 to 72 min each on 32 vCPUs, summing to 2.6 h.", "HSE06 single point (56 atoms, 4 k-points, cell with vacuum): 18 min on 16 vCPUs (AMD EPYC).", "Together these used 116 vCPU-hours.", "These runs were for 5 cuts of its faces together."]}}